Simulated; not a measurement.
{"material": "HfO2 with Si on 3.12% of the cation sites and Ce on 3.12% of the cation sites, stress-free", "wanted": "its permittivity, stiffness and piezoelectric constants", "series": ["Fluorite oxides with 1 Si on cation sites and 1 Ce on cation sites, in a cell of 32 formula units, stress-free: the host changes", "HfO2 with 1 Si on cation sites and 1 X on cation sites, in a cell of 32 formula units, stress-free: the element X changes", "HfO2 with n Si on cation sites and n Ce on cation sites, in a cell of 32 formula units, stress-free: the number n changes"], "method": "Plane-wave PAW DFT in our DFT code, at 0 K, in a neutral periodic cell of 32 formula units, Hf30SiCeO64, with a smooth cutoff centred at 570 eV (510 in HSE06). Structures were searched with the learned potential PET-MAD, and relaxed on the forces of r²SCAN+rVV10. The cations are in one fixed quasi-random arrangement. The search for the tetragonal phase leans against forms in which Hf and Zr lose their eighth bond, so such a form can lie lower. The cell's edges are relaxed and its angles held, but for the monoclinic one. Values in r²SCAN, PBEsol, LDA and HSE06 are each relaxed again in that functional, on its own lattice. Gaps are between the last filled and the first empty level on four k-points that include Γ, after a search for lower electronic states. Optical permittivities and Born charges are by perturbation theory, on k-points that our DFT code refines. The ions' harmonic response, the stiffness and the Berry phases are by finite differences on the k-point (¼, ¼, ¼), and in HSE06 on those four points.", "definitions": "Permittivities are relative and at fixed strain, stiffnesses are at fixed field, and piezoelectric constants are the proper ones. All are those of one domain, with no part from moving walls, hopping defects or a change of phase. Axes 1, 2 and 3 are x, y and z, which lie along or near each cell's a, b and c. In the polar phase a is the long axis, and c points along the polarisation as counted from the fluorite structure. The tetragonal phase has a cell like the fluorite's, and its fourfold axis is that of its largest shift, which is usually a. d33f is along c, with the plane across it clamped. A mean is a third of the trace. The effective polar frequency is that at which one vibration with all the Born charges' strength would give the ions' part of the permittivity. The shifts are means along axis 3, for a field or a strain along it, and linearity is tested only there. Coordinations are Hoppe's effective ones.", "known_errors": ["Mean errors of r²SCAN+rVV10 against measurements at room temperature, with marks that were set beforehand: monoclinic and polar fluorites' static permittivity, 17% on 4 values (mark 25%); bulk yttria-stabilised zirconia's static permittivity, 21% on 4 values (mark 20%) and 44% on 1 change with doping, which misses; doped tetragonal and cubic films' static permittivity, 41% on 6 values (mark 25%), which misses; yttria-stabilised zirconia's optical permittivity, 9% on 1 value (mark 10%).", "For HfO2 and its alloys alone, the sizes were off by these amounts: static permittivity −31 to +145% (8 values).", "For ZrO2 and its alloys alone, the sizes were off by these amounts: static permittivity −11 to +27% (6 values); optical permittivity +9% (1 value).", "Laboratories differ by up to about half on these permittivities. Stiffnesses, piezoelectric constants, strained films and uncompensated vacancies weren't checked against measurements.", "Against denser k-meshes, in one or two doped cells, the semilocal permittivities, stiffnesses and e33 moved by 0.2% at most, and the shears' e by under 2%, but the one k-point splits tetragonal HfO2's two equal principal values by up to 6%.", "In 16 polar cells VASP, along our DFT code's patterns of shifts, differed on average by 2.9% in the ions' part of ε33, 3.7% in e33 and 0.6% in C33.", "In 3 doped hafnias, the standard deviation between two or three quasi-random arrangements was 0 to 2% in the monoclinic phase's mean static permittivity, 1 to 5% in the polar one's, 18 to 39% in the tetragonal one's and 7 to 43% in e33.", "In 5 doped zirconias, the standard deviation between two or three quasi-random arrangements was 0 to 1% in the monoclinic phase's mean static permittivity, 1 to 10% in the polar one's, 2 to 7% in the tetragonal one's and 3 to 32% in e33."], "doubts": ["Some of these results are doubtful; see the notes after them."], "phases": {"polar orthorhombic (Pca2₁)": {"mean_static_permittivity": {"r²SCAN+rVV10": 22.3, "r²SCAN": 23.6, "PBEsol": 23.6, "LDA": 22.3, "HSE06": 24.0}, "static_permittivity_11_22_33": {"r²SCAN+rVV10": [19.4, 24.3, 23.3], "r²SCAN": [20.2, 26.6, 24.2], "PBEsol": [20.5, 26.0, 24.4], "LDA": [19.5, 24.4, 22.9], "HSE06": [20.1, 28.1, 23.7]}, "mean_optical_permittivity": {"r²SCAN+rVV10": 4.77, "r²SCAN": 4.74, "PBEsol": 5.19, "LDA": 5.21, "HSE06": 4.42}, "e33_C_per_m2": {"r²SCAN+rVV10": -1.56, "r²SCAN": -1.46, "PBEsol": -1.5, "LDA": -1.6, "HSE06": -1.44}, "e31_C_per_m2": {"r²SCAN+rVV10": -1.92, "r²SCAN": -2.19, "PBEsol": -1.87, "LDA": -1.52, "HSE06": -2.16}, "e32_C_per_m2": {"r²SCAN+rVV10": -1.51, "r²SCAN": -1.45, "PBEsol": -1.47, "LDA": -1.44, "HSE06": -1.28}, "e15_C_per_m2": {"r²SCAN+rVV10": -0.34, "r²SCAN": -0.42, "PBEsol": -0.34, "LDA": -0.22, "HSE06": -0.42}, "e24_C_per_m2": {"r²SCAN+rVV10": 0.73, "r²SCAN": 0.93, "PBEsol": 0.74, "LDA": 0.76, "HSE06": 1.31}, "d33_pm_per_V": {"r²SCAN+rVV10": -2.3, "r²SCAN": -1.9, "PBEsol": -2.2, "LDA": -2.7, "HSE06": -2.1}, "d31_pm_per_V": {"r²SCAN+rVV10": -4.2, "r²SCAN": -6.0, "PBEsol": -4.2, "LDA": -2.4, "HSE06": -6.9}, "d32_pm_per_V": {"r²SCAN+rVV10": -1.6, "r²SCAN": -1.4, "PBEsol": -1.7, "LDA": -1.7, "HSE06": -1.6}, "d15_pm_per_V": {"r²SCAN+rVV10": -4.2, "r²SCAN": -5.7, "PBEsol": -4.4, "LDA": -2.5, "HSE06": -4.7}, "d24_pm_per_V": {"r²SCAN+rVV10": 8.2, "r²SCAN": 12.0, "PBEsol": 8.8, "LDA": 8.6, "HSE06": 26.9}, "d33f_pm_per_V": {"r²SCAN+rVV10": -3.94, "r²SCAN": -3.68, "PBEsol": -3.93, "LDA": -4.05, "HSE06": -3.59}, "C11_C22_C33_GPa": {"r²SCAN+rVV10": [354, 401, 398], "r²SCAN": [317, 390, 396], "PBEsol": [341, 385, 381], "LDA": [387, 406, 397], "HSE06": [292, 370, 395]}, "C23_C13_C12_GPa": {"r²SCAN+rVV10": [137, 109, 138], "r²SCAN": [132, 94, 118], "PBEsol": [134, 109, 136], "LDA": [143, 128, 157], "HSE06": [121, 79, 96]}, "C44_C55_C66_GPa": {"r²SCAN+rVV10": [89, 83, 123], "r²SCAN": [83, 73, 110], "PBEsol": [83, 77, 117], "LDA": [89, 88, 129], "HSE06": [75, 68, 96]}, "Hill_bulk_and_shear_moduli_GPa": {"r²SCAN+rVV10": [212, 108], "r²SCAN": [195, 100], "PBEsol": [206, 102], "LDA": [227, 110], "HSE06": [170, 92]}, "gap_eV": {"r²SCAN+rVV10": 2.32, "r²SCAN": 2.3, "PBEsol": 2.04, "LDA": 2.1, "HSE06": 4.12}, "lattice_constants_A": {"r²SCAN+rVV10": [5.25, 5.015, 5.047], "r²SCAN": [5.271, 5.027, 5.062], "PBEsol": [5.246, 5.015, 5.045], "LDA": [5.195, 4.975, 5.001], "HSE06": [5.271, 5.029, 5.063]}, "what_explains_them_in_r²SCAN+rVV10": {"volume_per_cation_site_A3": 33.22, "density_g_per_cm3": 10.227, "by_element": {"Si": {"coordination": 5.6, "bond_A": 1.839, "bader_charge_e": 3.28, "mean_born_charge_e": 4.37, "shift_against_O_pm_per_MV_per_cm": 0.38, "shift_against_O_pm_per_percent_of_strain": -0.14}, "Hf": {"coordination": 6.6, "bond_A": 2.126, "bader_charge_e": 2.73, "mean_born_charge_e": 5.21, "shift_against_O_pm_per_MV_per_cm": 0.76, "shift_against_O_pm_per_percent_of_strain": -1.11}, "Ce": {"coordination": 6.7, "bond_A": 2.255, "bader_charge_e": 2.41, "mean_born_charge_e": 5.44, "shift_against_O_pm_per_MV_per_cm": 1.05, "shift_against_O_pm_per_percent_of_strain": -1.7}, "O": {"coordination": 3.3, "bond_A": 2.112, "bader_charge_e": -1.37, "mean_born_charge_e": -2.59}}, "largest_shear_stress_that_the_held_shape_leaves_GPa": 0.9, "anions'_mean_polar_shift_A": 0.259, "effective_polar_frequency_per_cm": 301, "ions'_part_of_the_permittivity_33": {"linear": 18.6, "between fields of ±1 MV/cm": 18.6}, "with_the_ions_clamped": {"e33_C_per_m2": 0.59, "C33_GPa": 455}, "ions'_part_of_e33_C_per_m2": {"linear": -2.16, "between strains of ±0.5%": -2.16}}}, "tetragonal (P4₂/nmc)": {"mean_static_permittivity": {"r²SCAN+rVV10": 29.5, "r²SCAN": 28.3, "PBEsol": 28.5, "LDA": 29.5, "HSE06": 26.0}, "static_permittivity's_principal_values": {"r²SCAN+rVV10": [18.9, 30.9, 38.9], "r²SCAN": [18.9, 30.0, 35.9], "PBEsol": [20.0, 30.0, 35.5], "LDA": [19.7, 30.6, 38.2], "HSE06": [18.6, 27.6, 31.9]}, "mean_optical_permittivity": {"r²SCAN+rVV10": 4.75, "r²SCAN": 4.72, "PBEsol": 5.16, "LDA": 5.19, "HSE06": 4.41}, "Hill_bulk_and_shear_moduli_GPa": {"r²SCAN+rVV10": [202, 74]}, "gap_eV": {"r²SCAN+rVV10": 2.49, "r²SCAN": 2.45, "PBEsol": 2.2, "LDA": 2.27, "HSE06": 4.18}, "lattice_constants_A": {"r²SCAN+rVV10": [5.2, 5.073, 5.053], "r²SCAN": [5.222, 5.088, 5.065], "PBEsol": [5.194, 5.076, 5.053], "LDA": [5.139, 5.032, 5.011], "HSE06": [5.215, 5.089, 5.066]}, "share_of_Hf_and_Zr_with_eight_bonds_of_those_that_vacancies_allow": {"r²SCAN+rVV10": 0.4, "r²SCAN": 0.3, "PBEsol": 0.3, "LDA": 0.47, "HSE06": 0.3}, "what_explains_them_in_r²SCAN+rVV10": {"volume_per_cation_site_A3": 33.33, "density_g_per_cm3": 10.193, "by_element": {"Si": {"coordination": 4.0, "bond_A": 1.663, "bader_charge_e": 3.31, "mean_born_charge_e": 3.83, "shift_against_O_pm_per_MV_per_cm": 0.4}, "Hf": {"coordination": 6.6, "bond_A": 2.129, "bader_charge_e": 2.74, "mean_born_charge_e": 5.22, "shift_against_O_pm_per_MV_per_cm": 1.09}, "Ce": {"coordination": 7.5, "bond_A": 2.3, "bader_charge_e": 2.42, "mean_born_charge_e": 5.29, "shift_against_O_pm_per_MV_per_cm": 1.16}, "O": {"coordination": 3.2, "bond_A": 2.102, "bader_charge_e": -1.37, "mean_born_charge_e": -2.59}}, "largest_shear_stress_that_the_held_shape_leaves_GPa": 0.7, "anions'_mean_tetragonal_shift_along_a_b_c_A": [0.3, 0.05, 0.03], "effective_polar_frequency_per_cm": 251, "ions'_part_of_the_permittivity_33": {"linear": 26.3, "between fields of ±1 MV/cm": 26.6}}}, "monoclinic (P2₁/c)": {"mean_static_permittivity": {"r²SCAN+rVV10": 17.7, "r²SCAN": 18.0, "PBEsol": 18.8, "LDA": 18.2, "HSE06": 17.3}, "static_permittivity's_principal_values": {"r²SCAN+rVV10": [15.0, 17.9, 20.3], "r²SCAN": [15.2, 18.2, 20.6], "PBEsol": [16.0, 18.9, 21.4], "LDA": [15.3, 18.4, 21.1], "HSE06": [14.8, 17.4, 19.6]}, "mean_optical_permittivity": {"r²SCAN+rVV10": 4.59, "r²SCAN": 4.57, "PBEsol": 4.99, "LDA": 5.02, "HSE06": 4.27}, "Hill_bulk_and_shear_moduli_GPa": {"r²SCAN+rVV10": [207, 91]}, "gap_eV": {"r²SCAN+rVV10": 2.46, "r²SCAN": 2.43, "PBEsol": 2.18, "LDA": 2.24, "HSE06": 4.24}, "lattice_constants_A": {"r²SCAN+rVV10": [5.317, 5.102, 5.148], "r²SCAN": [5.339, 5.12, 5.153], "PBEsol": [5.308, 5.101, 5.153], "LDA": [5.248, 5.052, 5.117], "HSE06": [5.338, 5.129, 5.151]}, "what_explains_them_in_r²SCAN+rVV10": {"angles_deg": [90.0, 90.0, 99.2], "volume_per_cation_site_A3": 34.47, "density_g_per_cm3": 9.857, "by_element": {"Si": {"coordination": 4.9, "bond_A": 1.788, "bader_charge_e": 3.28, "mean_born_charge_e": 4.31, "shift_against_O_pm_per_MV_per_cm": 0.5}, "Hf": {"coordination": 6.6, "bond_A": 2.121, "bader_charge_e": 2.72, "mean_born_charge_e": 5.13, "shift_against_O_pm_per_MV_per_cm": 0.51}, "Ce": {"coordination": 6.5, "bond_A": 2.238, "bader_charge_e": 2.41, "mean_born_charge_e": 5.39, "shift_against_O_pm_per_MV_per_cm": 0.57}, "O": {"coordination": 3.3, "bond_A": 2.107, "bader_charge_e": -1.36, "mean_born_charge_e": -2.56}}, "largest_shear_stress_that_the_held_shape_leaves_GPa": 1.0, "effective_polar_frequency_per_cm": 342, "ions'_part_of_the_permittivity_33": {"linear": 13.3, "between fields of ±1 MV/cm": 13.3}}}}, "changes": {"from": "HfO2, stress-free", "the polar phase's mean static permittivity": {"r²SCAN+rVV10": 1.4, "r²SCAN": 2.0, "PBEsol": 1.3, "LDA": 1.2, "HSE06": 3.2, "methods_agree_on_the_sign": "yes"}, "the polar phase's e33, in C/m²": {"r²SCAN+rVV10": -0.16, "r²SCAN": -0.19, "PBEsol": -0.16, "LDA": -0.13, "HSE06": -0.14, "methods_agree_on_the_sign": "yes"}, "the polar phase's d33 with its plane clamped, in pm/V": {"r²SCAN+rVV10": -0.52, "r²SCAN": -0.58, "PBEsol": -0.51, "LDA": -0.41, "HSE06": -0.48, "methods_agree_on_the_sign": "yes"}, "the tetragonal phase's mean static permittivity": {"r²SCAN+rVV10": -50.1, "r²SCAN": -93.8, "PBEsol": -56.9, "LDA": -26.7, "HSE06": -55.3, "methods_agree_on_the_sign": "yes"}, "the monoclinic phase's mean static permittivity": {"r²SCAN+rVV10": 0.4, "r²SCAN": 0.4, "PBEsol": 0.6, "LDA": 0.7, "HSE06": 0.3, "methods_agree_on_the_sign": "yes"}}, "r²SCAN+rVV10_structure_of_the_polar_phase": {"cell_A": [[10.5, 0.0, 0.0], [0.0, 10.03, 0.0], [0.0, 0.0, 10.094]], "fractional_positions": {"Si": "0.9652 0.0057 0.9835", "Hf": "0.9839 0.9886 0.5042; 0.0152 0.7684 0.7631; 0.0231 0.7607 0.2472; 0.9848 0.4891 0.0029; 0.9909 0.4947 0.4933; 0.0146 0.2595 0.7497; 0.0157 0.2503 0.2467; 0.7614 0.9923 0.7510; 0.7764 0.9921 0.2432; 0.7374 0.7590 0.0014; 0.7334 0.7616 0.4971; 0.7692 0.4899 0.2524; 0.7344 0.2593 0.9977; 0.7364 0.2542 0.4960; 0.4862 0.9927 0.0022; 0.4846 0.9880 0.5003; 0.5114 0.7612 0.7532; 0.5192 0.7551 0.2507; 0.4825 0.4893 0.0042; 0.4829 0.4894 0.5000; 0.5128 0.2569 0.7483; 0.5187 0.2576 0.2504; 0.2653 0.9949 0.7528; 0.2715 0.9887 0.2543; 0.2370 0.7573 0.0046; 0.2309 0.7572 0.5068; 0.2639 0.4938 0.7520; 0.2652 0.4874 0.2512; 0.2322 0.2496 0.9972; 0.2329 0.2561 0.5003", "Ce": "0.7609 0.4994 0.7423", "O": "0.8627 0.8689 0.8817; 0.8812 0.8523 0.6279; 0.8677 0.8516 0.3688; 0.9168 0.8827 0.1152; 0.9334 0.6014 0.8331; 0.8229 0.5910 0.5499; 0.9390 0.5860 0.3122; 0.8199 0.5943 0.0752; 0.8711 0.3514 0.8761; 0.8883 0.3537 0.6180; 0.8689 0.3519 0.3720; 0.8837 0.3518 0.1239; 0.9361 0.0882 0.8294; 0.8177 0.0886 0.5741; 0.9345 0.0892 0.3272; 0.8226 0.0857 0.0541; 0.6120 0.9001 0.8756; 0.6312 0.8929 0.6262; 0.6184 0.8936 0.3752; 0.6464 0.8898 0.1266; 0.6804 0.6747 0.8270; 0.5744 0.6519 0.5805; 0.6837 0.6572 0.3220; 0.5688 0.6579 0.0706; 0.6079 0.3879 0.8782; 0.6279 0.3846 0.6181; 0.6177 0.3921 0.3742; 0.6361 0.3948 0.1249; 0.6839 0.1628 0.8165; 0.5678 0.1548 0.5688; 0.6897 0.1581 0.3151; 0.5723 0.1569 0.0733; 0.3612 0.8592 0.8770; 0.3819 0.8551 0.6275; 0.3678 0.8501 0.3776; 0.3986 0.8570 0.1253; 0.4323 0.5911 0.8248; 0.3207 0.5911 0.5742; 0.4341 0.5865 0.3206; 0.3176 0.5885 0.0760; 0.3608 0.3559 0.8771; 0.3815 0.3552 0.6265; 0.3662 0.3534 0.3767; 0.3854 0.3515 0.1266; 0.4316 0.0921 0.8237; 0.3171 0.0883 0.5724; 0.4384 0.0889 0.3224; 0.3179 0.0882 0.0725; 0.0958 0.9061 0.9045; 0.1311 0.8960 0.6383; 0.1174 0.8929 0.3857; 0.1619 0.8681 0.1476; 0.1830 0.6684 0.8215; 0.0673 0.6596 0.5803; 0.1819 0.6503 0.3342; 0.0729 0.6507 0.0753; 0.1142 0.3978 0.8728; 0.1355 0.3939 0.6234; 0.1166 0.3871 0.3714; 0.1342 0.3792 0.1223; 0.1831 0.1636 0.8161; 0.0672 0.1565 0.5718; 0.1838 0.1561 0.3191; 0.0579 0.1293 0.0611"}}, "notes_on_the_results": {"doubts": ["The polar phase's softest strain has a modulus of 82 GPa in r²SCAN+rVV10, 70 GPa in r²SCAN, 76 GPa in PBEsol, 88 GPa in LDA and 50 GPa in HSE06, so the constants d that involve it are uncertain.", "In every method the tetragonal cell has distorted with the cell's own period, and only 30 to 47% of the Hf and Zr that could have eight bonds keep them. That can halve its permittivity."]}, "run_times": ["one phase's search with PET-MAD, and its r²SCAN+rVV10 relaxations in our DFT code, 6 runs (96 atoms): 228 to 934 s each on 8 vCPUs (AMD EPYC, Intel Xeon).", "r²SCAN+rVV10 relaxations and responses to fields and strains, for 3 phases, in our DFT code (96 atoms): 3,328 s on 16 vCPUs (AMD EPYC).", "the phases relaxed again in r²SCAN, in our DFT code, with steps from PET-MAD (96 atoms): 197 s on 8 vCPUs (AMD EPYC).", "r²SCAN relaxations and responses to fields and strains, for 3 phases, in our DFT code (96 atoms): 2,297 s on 16 vCPUs (AMD EPYC).", "the phases relaxed again in PBEsol, in our DFT code, with steps from PET-MAD (96 atoms): 238 s on 8 vCPUs (AMD EPYC).", "PBEsol relaxations and responses to fields and strains, for 3 phases, in our DFT code (96 atoms): 1,422 s on 16 vCPUs (AMD EPYC).", "the phases relaxed again in LDA, in our DFT code, with steps from PET-MAD (96 atoms): 329 s on 8 vCPUs (AMD EPYC).", "LDA relaxations and responses to fields and strains, for 3 phases, in our DFT code (96 atoms): 1,145 s on 16 vCPUs (AMD EPYC).", "HSE06 relaxations and responses to fields and strains, for 3 phases, in our DFT code (96 atoms): 649 s on one H100."]}